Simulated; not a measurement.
{"formula": "YInTe2", "space_group": "R3m", "property": "effective masses", "method": {"name": "r²SCAN+rVV10 without spin–orbit coupling or phonons, as the bare bands' conductivity masses, averaged over each edge's carriers at 300 K", "program": "The DFT code and BoltzTraP2 26.3.1", "known_error": "Our tests don't cover masses that fail their checks, or that are from a gap under 0.1 eV."}, "caution": "Some of these results are doubtful; see the notes after them.", "values": {"electron_mass_mₑ": null, "hole_mass_mₑ": null}, "structure": {"cell": {"a": 4.347, "c": 24.702}, "sites": [["Y", "3a", 0, 0, 0], ["In", "3a", 0, 0, 0.1684], ["Te", "3a", 0, 0, 0.4059], ["Te", "3a", 0, 0, 0.5943]], "relaxed_in": "r²SCAN+rVV10", "starting_structure": "a calculated one from the Alexandria database"}, "ground_state": {"method": "r²SCAN+rVV10", "program": "dft", "energy_above_hull_meV_per_atom": 43, "magnetic_order": "none"}, "notes_on_the_results": {"notes": ["Carrier masses, by BoltzTraP2 on the DFT code's bands in r²SCAN+rVV10 without spin–orbit coupling, whose gap is 0.09 eV. They are averaged over the carriers in all of a band edge's valleys at 300 K, with one relaxation time. Below, k is in the reciprocal axes of the conventional cell. The figures in these notes are only a guide, and aren't given as values.", "Electrons, whose edge lies at the zone-boundary point k = (0, 0.5, 1): 0.46 mₑ in the ab plane and 0.33 along c, with a harmonic mean of 0.41. Their density-of-states mass, with all bands and valleys, is 1.08 mₑ. At the edge's own wavevector, the next band lies 1.15 eV higher. Among the states within 0.1 eV of the edge, that vertical distance falls to about 1.05 eV.", "Holes, whose edge lies at the zone-boundary point k = (0, 0, 1.5): 0.23 mₑ in the ab plane and 0.15 along c, with a harmonic mean of 0.19. Their density-of-states mass, with all bands and valleys, is 0.19 mₑ. At the edge's own wavevector, the next band lies 1.25 eV lower. Among the states within 0.1 eV of the edge, that vertical distance falls to about 1.15 eV.", "With a gap under 0.1 eV the masses are unsure, since a slight error in the levels could close it, or change a light mass greatly.", "The remaining notes are on the crystal's structure and ground state.", "Another structure of this formula, one built by analogy with a form of TlYTe₂, in space group R-3m, lies 24 meV per atom below the crystal.", "In r²SCAN+rVV10, a gap as narrow as this crystal's is often half the real one, or less."]}, "run_times": {"this_property": ["r²SCAN+rVV10 single point with band energies, 4 runs (4 atoms, 196 k-points): from 23 s (bands at 50 k-points) to 47 s (bands at 171 k-points) on 4 vCPUs (Intel Xeon), summing to 2.1 min.", "r²SCAN+rVV10 single point with band energies, 2 runs (4 atoms, 196 k-points, bands at 320 k-points): 7 s each on 16 vCPUs (AMD EPYC).", "BoltzTraP2, band interpolation and Boltzmann transport (4 atoms, 2 bands, 660 irreducible k-points): 30 s on 4 vCPUs (AMD EPYC).", "Together these used 14 vCPU-minutes."]}}